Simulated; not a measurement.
{"formula": "Ti3AlC", "space_group": "Pm-3m", "property": "electric field gradients and quadrupole couplings", "method": {"name": "r²SCAN", "program": "dft", "known_error": "In our tests on 74 crystals, 83 quadrupole couplings of various elements lay typically 10% from the measured ones, and within 25% four times in five, though small ones can be far off."}, "notes": ["The gradients are for atoms at rest. Vzz is the tensor's principal value of largest size. A coupling is the size of eQVzz/h, for the isotope's tabulated quadrupole moment Q (Stone, IAEA, INDC(NDS)-0833, 2021)."], "values": {"sites": {"Ti": {"Vzz_1e21_V_per_m2": -12.0, "asymmetry": 0.0, "Vzz_axis": "along ⟨100⟩ (towards a neighbouring C)", "isotope": "49Ti", "quadrupole_coupling_size_MHz": 71.8, "highest_NQR_line_MHz": 15.4}, "Al": {"Vzz_1e21_V_per_m2": 0.0}, "C": {"Vzz_1e21_V_per_m2": 0.0}}}, "structure": {"cell": {"a": 4.167}, "sites": [["Ti", "3c", 0, 0.5, 0.5], ["Al", "1a", 0, 0, 0], ["C", "1b", 0.5, 0.5, 0.5]], "relaxed_in": "r²SCAN", "starting_structure": "a calculated one from the Materials Project"}, "ground_state": {"method": "r²SCAN", "program": "dft", "energy_above_hull_meV_per_atom": 0, "magnetic_order": "none"}, "run_times": {"this_property": ["r²SCAN single point with electric field gradients, 2 runs (5 atoms): 4 s (2,916 k-points) and 6 s (5,488 k-points) on 4 vCPUs (AMD EPYC)."]}}